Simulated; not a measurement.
{"material": "amorphous Zn₄₇In₂₉Sn₁₇Ga₇ oxide", "family": "amorphous oxide semiconductors", "design": {"base": "Zn", "second": "Sn", "second_percent": 17, "third": "Ga", "third_percent": 7, "fourth": "In", "fourth_percent": 29}, "nominal_atomic_percent": {"Ga": 2.98, "In": 12.34, "O": 57.45, "Sn": 7.23, "Zn": 20.0}, "method": "One cell of this glass, which learned potentials quenched from the melt and DFT then relaxed. One cell's values scatter about the glass's. Springs kept the hot anions from pairing. So fast a quench leaves more disorder than a real glass has, and the composition may really crystallise or unmix. VASP then calculated the cells in r²SCAN+rVV10 at one k-point, without spin. A cell counts as relaxed if no force is over 0.15 eV/Å. A learned potential proposes how the ions follow a strain or a field, and directions in which it slides are pinned. That can leave one cell's modulus a fifth too high. The moduli are Voigt's averages, an upper bound. Neighbours are counted within 1.32 times the cation's usual distance to its three nearest anions, and their means are over the cations. The mean bond length averages each kind of bond's median. The formation energy is from the elements' crystals and molecules, whose runs had their own cutoff and k-meshes, with no correction. The electrons' responses are plain r²SCAN's. The spectrum is of independent electrons on a finer mesh, with the empty bands raised by HSE06's shift. Tauc's line is fitted where α is 30,000 to 200,000 per cm, and no gap is given where it ends well below the cells' lowest transitions. The index is at 633 nm, from ε∞ in a finite field, with that spectrum's dispersion.", "check_against_measurements": {"summary": "Against measurements on dense films and bulk glasses of oxides and oxynitrides, this method's mean error, and its root-mean-square error in a change, were: density 1% low and 5% (45 cases); Young's modulus 18% low and 21% (29 cases); index 1% high and 3% (34 cases); dielectric constant κ 3% low and 37% (76 cases); Tauc gap 13% low and 23% (31 cases, and 1 with no value). Over amorphous materials of all sorts, they were 1% high and 2% for 50 bond lengths, and 1% high and 13% for 53 coordination numbers. No formation energy or thermal conductivity was compared.", "properties": {"density": {"bar": "met", "least_change_taken_as_resolved": "12%"}, "Young's modulus": {"bar": "missed, with an error in a change of 21% (23% among films), against a bar of 11% and 64% for predicting no change", "least_change_taken_as_resolved": "26%"}, "refractive index": {"bar": "missed, with an error in a change of 4.1% among films, against a bar of 3.5% and 19% for predicting no change", "least_change_taken_as_resolved": "7%"}, "dielectric constant κ": {"bar": "missed, with an error in a change of 37% (45% among films), against a bar of 15% and 90% for predicting no change", "least_change_taken_as_resolved": "57%"}, "mean bond length": {"bar": "missed, with an error in a change of 2.7% among films, against a bar of 2% and 22% for predicting no change", "least_change_taken_as_resolved": "4%"}, "mean coordination number": {"bar": "missed, with an error in a change of 13% (15% among films), against a bar of 10% and 69% for predicting no change", "least_change_taken_as_resolved": "17%"}}}, "atoms_in_the_cell": {"Ga": 3, "In": 11, "O": 57, "Sn": 8, "Zn": 20}, "density_g_per_cm3": 6.242, "youngs_modulus_gpa": 108.991, "mean_coordination": 5.071, "mean_bond_length_angstrom": 2.066, "formation_energy_ev_per_atom": -1.704, "bulk_modulus_gpa": 105.957, "shear_modulus_gpa": 41.018, "failures": [], "structure_from_the_learned_potential": {"cubic_cell_side_angstrom": 10.737, "positions_angstrom": {"Ga": [[3.449, 0.427, 6.223], [8.288, 8.484, 0.272], [7.29, 0.517, 9.86]], "In": [[8.915, 6.418, 5.943], [8.519, 5.63, 2.632], [3.4, 4.349, 6.832], [9.44, 9.169, 8.056], [8.654, 3.213, 0.391], [1.575, 1.526, 0.485], [9.169, 5.987, 9.27], [5.562, 5.148, 3.83], [3.095, 2.515, 3.876], [8.025, 2.807, 4.464], [1.426, 6.551, 8.098]], "O": [[10.162, 7.193, 7.727], [6.718, 1.662, 2.978], [7.607, 5.125, 4.423], [4.105, 5.925, 0.724], [4.543, 1.803, 5.376], [10.027, 2.421, 4.929], [5.004, 8.231, 7.098], [0.575, 5.647, 9.824], [3.94, 9.968, 4.887], [5.499, 0.841, 10.562], [1.577, 4.378, 7.8], [4.448, 0.392, 7.835], [4.59, 6.977, 3.846], [10.003, 7.995, 10.581], [6.519, 3.702, 0.492], [0.047, 10.288, 9.086], [7.354, 1.371, 8.323], [8.986, 3.927, 9.129], [9.227, 5.328, 0.662], [8.359, 1.139, 0.465], [7.663, 6.192, 7.578], [7.725, 8.816, 6.964], [4.112, 0.969, 2.718], [1.256, 9.922, 3.773], [6.564, 6.258, 2.038], [10.459, 5.209, 5.422], [7.113, 0.778, 5.458], [1.275, 1.886, 2.893], [9.203, 8.099, 4.8], [1.771, 1.334, 5.813], [6.601, 9.414, 4.015], [7.167, 9.328, 1.42], [10.106, 10.47, 6.254], [2.0, 10.356, 0.758], [7.424, 6.987, 10.18], [7.369, 3.302, 6.443], [2.256, 3.972, 5.072], [9.959, 7.087, 2.454], [4.401, 3.79, 2.767], [2.298, 8.114, 9.179], [1.74, 7.449, 4.054], [5.025, 8.567, 9.76], [3.458, 2.674, 0.333], [1.856, 7.613, 1.112], [4.747, 3.16, 8.014], [0.128, 2.905, 0.317], [8.971, 3.493, 2.577], [7.789, 9.476, 9.482], [1.375, 4.904, 2.052], [4.27, 8.876, 1.906], [5.48, 5.822, 8.92], [2.646, 6.495, 6.435], [9.248, 10.664, 3.602], [2.206, 9.817, 6.983], [2.133, 1.46, 9.04], [5.093, 5.152, 5.918], [10.582, 2.322, 7.696]], "Sn": [[5.511, 0.38, 4.128], [8.213, 9.796, 5.225], [0.866, 0.603, 7.606], [0.217, 0.765, 4.4], [5.981, 5.58, 0.137], [0.339, 6.332, 0.967], [4.112, 1.788, 9.309], [6.395, 7.722, 8.391]], "Zn": [[0.442, 3.535, 6.161], [0.411, 3.618, 9.214], [6.067, 1.766, 6.919], [2.838, 10.169, 2.494], [0.006, 8.355, 3.628], [4.415, 7.091, 5.764], [1.479, 5.769, 4.849], [3.478, 7.538, 10.611], [1.022, 9.099, 10.41], [0.159, 3.438, 2.435], [6.339, 4.689, 7.408], [5.292, 9.745, 0.536], [2.278, 8.846, 5.258], [3.087, 7.353, 2.625], [8.68, 2.601, 7.718], [3.098, 4.397, 1.3], [3.711, 9.16, 8.232], [5.934, 8.099, 2.765], [5.365, 2.35, 1.549], [8.005, 0.299, 2.165]]}}, "structure_relaxed_by_dft": {"cubic_cell_side_angstrom": 10.728, "positions_angstrom": {"Ga": [[3.448, 0.429, 6.225], [8.274, 8.469, 0.281], [7.274, 0.513, 9.851]], "In": [[8.9, 6.404, 5.935], [8.511, 5.635, 2.634], [3.411, 4.362, 6.823], [9.432, 9.155, 8.062], [8.653, 3.21, 0.39], [1.569, 1.526, 0.505], [9.155, 5.978, 9.261], [5.56, 5.14, 3.832], [3.096, 2.507, 3.876], [8.022, 2.803, 4.454], [1.422, 6.542, 8.092]], "O": [[10.154, 7.184, 7.713], [6.71, 1.665, 2.979], [7.605, 5.145, 4.43], [4.093, 5.926, 0.729], [4.553, 1.8, 5.371], [10.033, 2.436, 4.899], [5.005, 8.246, 7.088], [0.577, 5.633, 9.814], [3.945, 9.952, 4.892], [5.487, 0.85, 10.56], [1.6, 4.366, 7.801], [4.442, 0.393, 7.844], [4.582, 6.96, 3.845], [9.993, 7.988, 10.555], [6.511, 3.693, 0.482], [0.041, 10.289, 9.084], [7.35, 1.366, 8.309], [8.967, 3.923, 9.118], [9.211, 5.327, 0.661], [8.359, 1.138, 0.46], [7.654, 6.189, 7.578], [7.72, 8.804, 6.958], [4.109, 0.957, 2.716], [1.262, 9.916, 3.772], [6.553, 6.246, 2.036], [10.456, 5.206, 5.424], [7.115, 0.769, 5.455], [1.279, 1.88, 2.878], [9.198, 8.088, 4.792], [1.774, 1.348, 5.802], [6.596, 9.389, 4.019], [7.154, 9.331, 1.425], [10.103, 10.471, 6.244], [2.017, 10.346, 0.741], [7.406, 6.979, 10.178], [7.374, 3.297, 6.419], [2.27, 3.977, 5.061], [9.94, 7.098, 2.437], [4.402, 3.782, 2.769], [2.289, 8.105, 9.167], [1.738, 7.443, 4.043], [5.023, 8.563, 9.757], [3.452, 2.68, 0.336], [1.848, 7.608, 1.115], [4.75, 3.16, 8.004], [0.124, 2.904, 0.316], [8.947, 3.493, 2.577], [7.774, 9.461, 9.473], [1.365, 4.908, 2.064], [4.265, 8.857, 1.9], [5.46, 5.81, 8.91], [2.649, 6.501, 6.434], [9.245, 10.658, 3.6], [2.191, 9.814, 6.973], [2.124, 1.464, 9.037], [5.105, 5.153, 5.917], [10.576, 2.32, 7.688]], "Sn": [[5.512, 0.37, 4.125], [8.21, 9.782, 5.225], [0.866, 0.604, 7.603], [0.219, 0.764, 4.399], [5.967, 5.572, 0.136], [0.336, 6.326, 0.961], [4.103, 1.797, 9.305], [6.386, 7.717, 8.387]], "Zn": [[0.457, 3.531, 6.157], [0.436, 3.606, 9.208], [6.06, 1.765, 6.91], [2.834, 10.14, 2.488], [0.008, 8.36, 3.614], [4.415, 7.097, 5.758], [1.479, 5.766, 4.833], [3.472, 7.55, 10.608], [1.021, 9.09, 10.401], [0.15, 3.439, 2.461], [6.344, 4.67, 7.412], [5.278, 9.748, 0.543], [2.282, 8.831, 5.252], [3.091, 7.315, 2.617], [8.675, 2.602, 7.705], [3.086, 4.397, 1.308], [3.697, 9.155, 8.229], [5.93, 8.081, 2.76], [5.352, 2.341, 1.548], [8.005, 0.304, 2.162]]}}, "run_times": ["melt and quench on the learned potential PET-MAD-S 1.6 (with VASP's single points, to correct its pressure), 6 runs (99 to 103 atoms): 3,035 to 4,622 s each on 16 vCPUs (AMD EPYC).", "r²SCAN+rVV10 relaxation in VASP, 6 runs (99 to 103 atoms): 543 to 6,448 s each on 16 vCPUs (AMD EPYC, Intel Xeon).", "r²SCAN response to a field in VASP, 4 runs (99 to 101 atoms): 2,911 to 4,769 s each on 16 vCPUs (AMD EPYC).", "r²SCAN+rVV10 force constants in VASP, 4 runs (99 to 101 atoms): 1,404 to 2,015 s each on 16 vCPUs (AMD EPYC, Intel Xeon).", "r²SCAN+rVV10 elastic constants in VASP, 6 runs (99 to 103 atoms): 2,431 to 3,693 s each on 16 vCPUs (AMD EPYC, Intel Xeon).", "HSE06 levels in VASP, 4 runs (99 to 101 atoms): 234 to 547 s each on 16 vCPUs (AMD EPYC, Intel Xeon).", "r²SCAN optical spectrum in VASP, 4 runs (99 to 101 atoms): 1,572 to 3,394 s each on 16 vCPUs (AMD EPYC)."]}